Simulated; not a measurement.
{"formula": "La3CuSiSe7", "space_group": "P6_3", "property": "phonon spectrum", "method": {"name": "harmonic phonons by finite displacements in r²SCAN+rVV10", "program": "The DFT code for the forces and phonopy 4.13 for the interpolation, with our own scripts for the force constants and sums", "known_error": "In our tests of r²SCAN on insulators without moments, the highest optical frequency at Γ, without any longitudinal shift, was typically 1.3% from the measured one (91 crystals) and the entropy at 298 K 1.2% (62), with nine in ten within about 6 and 4%, but one soft polar mode was 30% too low."}, "notes": ["The force constants are from frozen waves at 4 distinct wavevectors, on a superlattice that is at least 12 Å across.", "The LO–TO splitting is from Born charges and ε∞ found by perturbation theory with r²SCAN.", "The optical frequencies at Γ are without the shift of the longitudinal modes.", "The sums over the modes are given whether or not the crystal survives to each temperature, and leave out anharmonicity and thermal expansion.", "An instability between the calculated wavevectors could be missed, as could a weak one to a uniform strain.", "The Debye temperature is that of a Debye spectrum with the same mean frequency, and can lie far from the usual one, which rests on the sound waves.", "The dispersion's lines are in the reciprocal axes of the conventional cell, and run from Γ up to the wave that doubles the primitive cell. A point with * is interpolated, which is least sure for the lowest branches, and can make a real mode imaginary. At ζ = 0 the longitudinal modes have their shift for that direction.", "The remaining notes are on the crystal's structure and ground state.", "r²SCAN+rVV10 puts Cu's and Ag's filled d levels too high, so such a compound's gap is typically 0.6 to 1.1 eV too narrow, and can close."], "structure": {"cell": {"a": 10.713, "c": 6.099}, "sites": [["La", "6c", 0.1281, 0.3565, 0], ["Cu", "2a", 0, 0, 0.4748], ["Si", "2b", "1/3", "2/3", 0.5874], ["Se", "2b", "1/3", "2/3", 0.2191], ["Se", "6c", 0.0899, 0.2516, 0.4855], ["Se", "6c", 0.1079, 0.5837, 0.7292]], "relaxed_in": "r²SCAN+rVV10", "starting_structure": "a calculated one from the Materials Project"}, "values": {"has_imaginary_modes": false, "highest_frequency_cm-1": 452, "optical_frequencies_at_gamma_cm-1": [45, 64, 66, 66, 66, 67, 67, 74, 75, 75, 82, 86, 86, 87, 87, 94, 94, 95, 96, 96, 100, 100, 106, 106, 113, 117, 117, 119, 119, 124, 126, 130, 130, 132, 132, 135, 136, 139, 139, 142, 142, 150, 151, 162, 167, 167, 167, 171, 171, 171, 173, 184, 184, 184, 184, 185, 185, 223, 224, 225, 225, 226, 226, 396, 396, 408, 408, 437, 444], "highest_longitudinal_frequency_at_gamma_cm-1": 449, "frequencies_at_zone_boundary_cm-1": {"M": [35, 37, 40, 41, 62, 63, 63, 64, 65, 70, 73, 75, 77, 77, 81, 85, 86, 89, 90, 92, 94, 97, 98, 100, 104, 108, 111, 112, 115, 117, 119, 121, 122, 123, 126, 131, 132, 134, 136, 137, 139, 140, 141, 142, 143, 149, 161, 165, 168, 170, 174, 175, 176, 180, 182, 183, 185, 186, 195, 201, 221, 222, 225, 226, 227, 228, 397, 403, 409, 409, 439, 441], "A": [54, 54, 57, 57, 66, 66, 67, 67, 67, 67, 70, 70, 86, 86, 87, 87, 91, 91, 91, 91, 93, 93, 106, 106, 107, 107, 108, 108, 116, 116, 121, 121, 123, 123, 129, 129, 130, 130, 140, 140, 148, 148, 149, 149, 150, 150, 165, 165, 169, 169, 172, 172, 175, 175, 180, 180, 182, 182, 185, 185, 224, 224, 225, 225, 226, 226, 405, 405, 406, 406, 452, 452], "L": [58, 58, 59, 59, 62, 62, 66, 66, 69, 69, 74, 74, 82, 82, 87, 87, 90, 90, 92, 92, 96, 96, 102, 102, 105, 105, 112, 112, 115, 115, 123, 123, 125, 125, 129, 129, 135, 135, 139, 139, 142, 142, 146, 146, 151, 151, 163, 163, 168, 168, 168, 168, 177, 177, 182, 182, 183, 183, 190, 190, 223, 223, 225, 225, 227, 227, 405, 405, 406, 406, 451, 451]}, "dispersion_cm-1": {"(ζ, 0, 0)": {"ζ = 0": [0, 0, 0, 45, 64, 66, 66, 67, 67, 67, 74, 75, 75, 82, 86, 86, 87, 87, 94, 94, 95, 96, 96, 100, 106, 106, 106, 113, 117, 117, 119, 122, 124, 126, 130, 130, 131, 131, 135, 135, 139, 140, 142, 142, 150, 151, 162, 167, 167, 167, 171, 171, 173, 181, 184, 185, 185, 185, 185, 207, 223, 224, 225, 226, 226, 226, 396, 406, 408, 408, 437, 444], "ζ = 1/4*": [21, 21, 36, 45, 56, 63, 65, 65, 67, 68, 73, 75, 77, 83, 84, 85, 87, 89, 92, 92, 94, 95, 96, 102, 106, 106, 109, 112, 113, 118, 119, 120, 126, 126, 127, 129, 132, 133, 136, 137, 139, 139, 142, 143, 147, 150, 160, 165, 168, 170, 171, 173, 174, 182, 182, 184, 185, 186, 190, 205, 221, 223, 225, 226, 227, 227, 396, 404, 408, 409, 437, 443], "ζ = 1/2": [35, 37, 40, 41, 62, 63, 63, 64, 65, 70, 73, 75, 77, 77, 81, 85, 86, 89, 90, 92, 94, 97, 98, 100, 104, 108, 111, 112, 115, 117, 119, 121, 122, 123, 126, 131, 132, 134, 136, 137, 139, 140, 141, 142, 143, 149, 161, 165, 168, 170, 174, 175, 176, 180, 182, 183, 185, 186, 195, 201, 221, 222, 225, 226, 227, 228, 397, 403, 409, 409, 439, 441]}, "(ζ, ζ, 0)": {"ζ = 0": [0, 0, 0, 45, 64, 66, 66, 67, 67, 67, 74, 75, 75, 82, 86, 86, 87, 87, 94, 94, 95, 96, 96, 100, 106, 106, 106, 113, 117, 117, 119, 122, 124, 126, 130, 130, 131, 131, 135, 135, 139, 140, 142, 142, 150, 151, 162, 167, 167, 167, 171, 171, 173, 181, 184, 185, 185, 185, 185, 207, 223, 224, 225, 226, 226, 226, 396, 406, 408, 408, 437, 444], "ζ = 1/3*": [38, 43, 47, 47, 48, 48, 64, 70, 72, 72, 76, 76, 77, 78, 78, 80, 84, 89, 89, 91, 96, 96, 100, 100, 106, 109, 109, 110, 116, 116, 119, 119, 119, 125, 126, 126, 134, 135, 137, 137, 137, 140, 140, 142, 142, 149, 161, 166, 169, 171, 171, 175, 175, 179, 182, 183, 183, 194, 194, 197, 221, 221, 226, 226, 228, 228, 397, 405, 405, 411, 440, 440], "ζ = 1/2": [35, 37, 40, 41, 62, 63, 63, 64, 65, 70, 73, 75, 77, 77, 81, 85, 86, 89, 90, 92, 94, 97, 98, 100, 104, 108, 111, 112, 115, 117, 119, 121, 122, 123, 126, 131, 132, 134, 136, 137, 139, 140, 141, 142, 143, 149, 161, 165, 168, 170, 174, 175, 176, 180, 182, 183, 185, 186, 195, 201, 221, 222, 225, 226, 227, 228, 397, 403, 409, 409, 439, 441]}, "(0, 0, ζ)": {"ζ = 0": [0, 0, 0, 46, 64, 66, 66, 67, 67, 68, 74, 75, 75, 82, 86, 86, 87, 87, 94, 94, 96, 96, 96, 100, 100, 106, 106, 113, 117, 117, 119, 119, 124, 130, 130, 131, 131, 135, 135, 139, 139, 142, 142, 150, 150, 158, 163, 167, 167, 167, 171, 171, 173, 174, 184, 184, 185, 185, 185, 193, 223, 224, 225, 225, 226, 226, 396, 396, 408, 408, 444, 449], "ζ = 1/4*": [30, 31, 51, 55, 64, 64, 66, 67, 68, 73, 74, 74, 79, 81, 82, 82, 88, 89, 93, 94, 94, 97, 101, 103, 104, 110, 110, 112, 114, 117, 118, 121, 124, 127, 127, 128, 131, 132, 137, 142, 143, 145, 146, 148, 148, 158, 163, 166, 167, 170, 170, 172, 173, 175, 182, 183, 183, 184, 186, 188, 224, 225, 225, 225, 225, 226, 399, 400, 407, 408, 448, 451], "ζ = 1/2": [54, 54, 57, 57, 66, 66, 67, 67, 67, 67, 70, 70, 86, 86, 87, 87, 91, 91, 91, 91, 93, 93, 106, 106, 107, 107, 108, 108, 116, 116, 121, 121, 123, 123, 129, 129, 130, 130, 140, 140, 148, 148, 149, 149, 150, 150, 165, 165, 169, 169, 172, 172, 175, 175, 180, 180, 182, 182, 185, 185, 224, 224, 225, 225, 226, 226, 405, 405, 406, 406, 452, 452]}}, "density_of_states": {"bin_width_cm-1": 25, "percent_of_modes": [0, 3, 13, 16, 15, 17, 10, 10, 4, 5, 0, 0, 0, 0, 0, 1, 5, 2, 1]}, "mean_frequency_cm-1": 152, "mean_frequency_by_element_cm-1": {"La": 107, "Cu": 134, "Si": 366, "Se": 144}, "debye_temperature_of_the_mean_frequency_K": 292, "widest_gap_cm-1": 168, "branch_groups": [{"branches": 60, "range_cm-1": [0, 207], "kinetic_energy_percent": {"Se": 62, "La": 30}}, {"branches": 6, "range_cm-1": [221, 228], "kinetic_energy_percent": {"Se": 62, "Cu": 37}}, {"branches": 4, "range_cm-1": [396, 411], "kinetic_energy_percent": {"Si": 83, "Se": 17}}, {"branches": 2, "range_cm-1": [437, 452], "kinetic_energy_percent": {"Si": 84, "Se": 16}}], "zero_point_energy_meV_per_atom": 28.3, "vibrational_free_energy_meV_per_atom": {"50 K": 28, "100 K": 23, "200 K": 0, "298 K": -33, "600 K": -179, "1000 K": -432}, "vibrational_entropy_J_per_K_mol_atoms": {"50 K": 4.8, "100 K": 14.2, "200 K": 28.1, "298 K": 37.2, "600 K": 54.1, "1000 K": 66.7}, "isochoric_heat_capacity_J_per_K_mol_atoms": {"50 K": 9.4, "100 K": 17.3, "200 K": 22.2, "298 K": 23.5, "600 K": 24.6, "1000 K": 24.8}, "isochoric_specific_heat_at_298_K_J_per_g_K": 0.266, "mean_on_site_force_constant_N_per_m": {"La": 108, "Cu": 87, "Si": 246, "Se": 115}, "rms_displacement_along_one_axis_at_298_K_Å": {"La": 0.09, "Cu": 0.123, "Si": 0.089, "Se": 0.093}, "rms_displacement_along_one_axis_at_0_K_Å": {"La": 0.037, "Cu": 0.052, "Si": 0.048, "Se": 0.043}, "rms_displacement_by_axis_at_298_K_Å": {"La": {"c": 0.092, "perpendicular to c": 0.088}, "Cu": {"c": 0.161, "perpendicular to c": 0.1}, "Si": {"c": 0.081, "perpendicular to c": 0.092}, "Se": {"c": 0.095, "perpendicular to c": 0.092}}}, "ground_state": {"method": "r²SCAN+rVV10", "program": "dft", "energy_above_hull_meV_per_atom": 0, "magnetic_order": "none"}, "notes_on_the_results": {"notes": ["The zone's boundary is listed only where a wave doubles the cell. The softest mode there has 47% of its kinetic energy on Se and 44% on La, and moves the atoms mostly perpendicular to c."]}, "run_times": {"this_property": ["r²SCAN+rVV10 single point, 109 runs: from 25 s (24 atoms, 72 k-points) to 2.9 min (48 atoms, 36 k-points) on 16 vCPUs, summing to 2.7 h.", "r²SCAN DFPT permittivity and Born charges with their ground state (24 atoms, 45 k-points, further k-points of its own for the field's response): 1.7 min on 16 vCPUs (AMD EPYC).", "phonopy, phonon spectrum and thermal properties from given force constants (24 atoms): 5 s on 4 vCPUs (AMD EPYC).", "phonopy, phonon density of states from given force constants (24 atoms): 2 s on 4 vCPUs (AMD EPYC).", "phonopy, phonon dispersion from given force constants (24 atoms): 2 s on 4 vCPUs (AMD EPYC).", "Together these used 44 vCPU-hours."]}}